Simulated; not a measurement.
{"formula": "CaYRhPd", "space_group": "F-43m", "property": "vacancy", "of": {"defect": "Ca vacancy", "ends_as": "Pd on Ca's site beside a vacancy of Pd", "charge": 0}, "method": {"name": "r²SCAN supercell, relaxed in a fixed cell", "program": "dft", "known_error": "In 25 pure metals the vacancy's energy was 0.3 eV from the measured one on average and up to 1.1 eV off; no alloy or metallic compound was checked, and of magnetic compounds only two oxides, whose O vacancies were 0.3 and 0.9 eV too high."}, "notes": ["It is in a supercell of 48 atoms that repeats every 9.7 Å.", "In the compound the chemical potential of Ca is at most its element's, and wherever it is lower, the vacancy costs less by as much."], "values": {"formation_energy_with_its_atom_put_in_its_element_eV": 1.99, "the_same_with_no_atom_moved_eV": 2.98, "element_as": "fcc Ca (space group Fm-3m)", "change_of_net_moment_muB": 0.0}, "structure": {"cell": {"a": 6.889}, "sites": [["Ca", "4a", 0, 0, 0], ["Y", "4b", 0.5, 0.5, 0.5], ["Rh", "4c", 0.25, 0.25, 0.25], ["Pd", "4d", 0.75, 0.75, 0.75]], "relaxed_in": "r²SCAN", "starting_structure": "a calculated one from the Alexandria database"}, "ground_state": {"method": "r²SCAN", "program": "dft", "energy_above_hull_meV_per_atom": 75, "magnetic_order": "none"}, "notes_on_the_results": {"notes": ["Relaxing moves the nearest atoms: 4 Rh by 0.01 Å outwards; 4 Pd by 0.02 to 2.98 Å inwards; 6 Y by 0.14 to 0.31 Å inwards. One Pd atom moves into the empty site and leaves its own, so the defect is an antisite beside a vacancy of Pd. The distances that shorten by 0.4 Å or more, to under 3.6 Å, are 3 Pd–Y from 5.71 to 3.27 Å, 3 Pd–Pd from 4.87 to 2.96 Å, 3 Pd–Rh from 3.44 to 3.00 Å and 1 Pd–Rh from 5.97 to 2.99 Å.", "A learned potential (PET-OMat) gave DFT its first guess. It also pushed the atoms around this vacancy to look for other minima, and the lowest that it reached in that way led DFT to the form that counts. Such a search can miss a still lower one. Also relaxed: the same site from its first guess, 0.63 eV higher (its largest move is Y's 0.24 Å). That comparison is only on the relaxation's coarser k-points."]}, "run_times": {"this_property": ["The learned potential PET-OMat, relaxations of a supercell with a vacancy (47 atoms, 1 defect position): 25 s on 16 vCPUs (AMD EPYC).", "r²SCAN relaxation in a fixed cell, 3 runs (18 k-points, 4 steps): from 54 s (48 atoms) to 84 s (47 atoms) on 16 vCPUs (Intel Xeon), summing to 3.3 min.", "r²SCAN single point, 6 runs (47 atoms): from 36 s (18 k-points) to 4.1 min (18 k-points, spin-polarised) on 16 vCPUs, summing to 14 min.", "r²SCAN single point, 2 runs (4 atoms): 7 s (6×6×6 k-mesh) and 14 s (12×12×12 k-mesh) on 4 vCPUs (Intel Xeon).", "Together these used 4.8 vCPU-hours.", "Its runs, timed or not, include those on the perfect crystal, but not any shared ones behind its element's energy."]}}